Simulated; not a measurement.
{"formula": "MgNiGeO4", "space_group": "Imma", "property": "infrared spectrum", "method": {"name": "r²SCAN+U (U = 2.4 eV on Ni), from the harmonic vibrations at Γ and the Born charges, with those charges from Berry phases, and with the electronic permittivity in HSE06", "program": "dft", "known_error": "In our tests of r²SCAN on 200 measured infrared and Raman lines of 41 crystals, half of the frequencies were within 1.6% and nine in ten within 7%, soft ones worst, but no intensity was compared with a measurement; none of those tests was on a magnet."}, "notes": ["By symmetry, the optical modes are 5Ag + 2B1g + 4B2g + 4B3g, seen in Raman spectra alone; 8B1u + 6B2u + 6B3u, seen in infrared spectra alone; and 4Au, seen in neither.", "Only a few kinds of bond are examined in naming a mode's motion, so it may also stretch others.", "The lines are at their harmonic, transverse frequencies. Stability away from Γ wasn't calculated. Intensities are areas, averaged over directions and for a mole of the formula as it's written. A relative one has the largest as 100, and is null where symmetry forbids the line. Brackets give the direction of the field that is absorbed. Only the main shares of the kinetic energy are given.", "The remaining notes are on the crystal's structure and ground state.", "In our tests on oxides of divalent Mn or Ni, the gap in r²SCAN with a U was mostly too narrow, by up to 1.8 eV.", "r²SCAN+U can choose the wrong magnetic order, or give one to a crystal that really has none."], "caution": "Some of these results are doubtful; see the notes after them.", "structure": {"cell": {"a": 5.808, "b": 5.851, "c": 8.236}, "sites": [["Mg", "4a", 0, 0, 0], ["Ni", "4c", 0.25, 0.25, 0.25], ["Ge", "4e", 0, 0.25, 0.6227], ["O", "8h", 0, 0.0024, 0.749], ["O", "8i", 0.2488, 0.25, 0]], "relaxed_in": "r²SCAN+U (U = 2.4 eV on Ni)", "starting_structure": "a calculated one from the Alexandria database"}, "values": {"infrared_active_lines": 20, "strongest_line_cm-1": 654, "its_intensity_km_per_mol": 673, "total_intensity_km_per_mol": 4146, "highest_polar_longitudinal_frequency_cm-1": 797, "lines": [{"frequency_cm-1": 179, "symmetry": "Au", "relative_intensity": null, "raman_active": false, "kinetic_energy": "Ni 79%"}, {"frequency_cm-1": 180, "symmetry": "B3u (∥ a)", "relative_intensity": 0, "raman_active": false, "kinetic_energy": "Ni 77%"}, {"frequency_cm-1": 199, "symmetry": "B2u (∥ b)", "relative_intensity": 0, "raman_active": false, "kinetic_energy": "Mg 47%, Ni 34%, O 17%"}, {"frequency_cm-1": 202, "symmetry": "B3u (∥ a)", "relative_intensity": 2, "raman_active": false, "kinetic_energy": "Ni 57%, Ge 29%"}, {"frequency_cm-1": 211, "symmetry": "B2g", "relative_intensity": null, "raman_active": true, "kinetic_energy": "Ge 76%, O 24%", "motion": "shifts GeO₄ groups"}, {"frequency_cm-1": 211, "symmetry": "Ag", "relative_intensity": null, "raman_active": true, "kinetic_energy": "Ge 76%, O 24%", "motion": "shifts GeO₄ groups"}, {"frequency_cm-1": 212, "symmetry": "B3g", "relative_intensity": null, "raman_active": true, "kinetic_energy": "Ge 76%, O 24%", "motion": "shifts GeO₄ groups"}, {"frequency_cm-1": 217, "symmetry": "B1u (∥ c)", "relative_intensity": 3, "raman_active": false, "kinetic_energy": "Ni 55%, Ge 21%"}, {"frequency_cm-1": 247, "symmetry": "B2u (∥ b)", "relative_intensity": 5, "raman_active": false, "kinetic_energy": "Mg 43%, Ge 29%, O 28%"}, {"frequency_cm-1": 270, "symmetry": "B1u (∥ c)", "relative_intensity": 0, "raman_active": false, "kinetic_energy": "Ni 68%, Mg 17%"}, {"frequency_cm-1": 294, "symmetry": "Au", "relative_intensity": null, "raman_active": false, "kinetic_energy": "Mg 70%, Ni 18%"}, {"frequency_cm-1": 328, "symmetry": "B3g", "relative_intensity": null, "raman_active": true, "kinetic_energy": "O 100%", "motion": "turns GeO₄ groups"}, {"frequency_cm-1": 332, "symmetry": "B1g", "relative_intensity": null, "raman_active": true, "kinetic_energy": "O 100%", "motion": "turns GeO₄ groups"}, {"frequency_cm-1": 336, "symmetry": "B2g", "relative_intensity": null, "raman_active": true, "kinetic_energy": "O 100%", "motion": "turns GeO₄ groups"}, {"frequency_cm-1": 343, "symmetry": "Ag", "relative_intensity": null, "raman_active": true, "kinetic_energy": "O 100%", "motion": "bends GeO₄ groups"}, {"frequency_cm-1": 344, "symmetry": "B1g", "relative_intensity": null, "raman_active": true, "kinetic_energy": "O 100%", "motion": "bends GeO₄ groups"}, {"frequency_cm-1": 351, "symmetry": "B2u (∥ b)", "relative_intensity": 39, "raman_active": false, "kinetic_energy": "Ni 37%, O 28%, Mg 24%", "motion": "stretches Ni–O"}, {"frequency_cm-1": 390, "symmetry": "B3u (∥ a)", "relative_intensity": 84, "raman_active": false, "kinetic_energy": "O 52%, Mg 33%", "motion": "stretches Ni–O"}, {"frequency_cm-1": 390, "symmetry": "B1u (∥ c)", "relative_intensity": 44, "raman_active": false, "kinetic_energy": "Mg 71%", "motion": "stretches Mg–O"}, {"frequency_cm-1": 398, "symmetry": "B1u (∥ c)", "relative_intensity": 49, "raman_active": false, "kinetic_energy": "O 51%, Ni 37%", "motion": "stretches Ni–O"}, {"frequency_cm-1": 420, "symmetry": "B3u (∥ a)", "relative_intensity": 18, "raman_active": false, "kinetic_energy": "O 84%", "motion": "turns GeO₄ groups"}, {"frequency_cm-1": 422, "symmetry": "Au", "relative_intensity": null, "raman_active": false, "kinetic_energy": "O 83%", "motion": "turns GeO₄ groups"}, {"frequency_cm-1": 425, "symmetry": "B2u (∥ b)", "relative_intensity": 0, "raman_active": false, "kinetic_energy": "O 73%, Mg 25%", "motion": "turns GeO₄ groups"}, {"frequency_cm-1": 436, "symmetry": "B3u (∥ a)", "relative_intensity": 4, "raman_active": false, "kinetic_energy": "Mg 37%, O 29%, Ge 19%"}, {"frequency_cm-1": 449, "symmetry": "B2u (∥ b)", "relative_intensity": 74, "raman_active": false, "kinetic_energy": "Mg 49%, O 41%", "motion": "stretches Mg–O"}, {"frequency_cm-1": 483, "symmetry": "B1u (∥ c)", "relative_intensity": 13, "raman_active": false, "kinetic_energy": "Mg 80%", "motion": "stretches Mg–O"}, {"frequency_cm-1": 505, "symmetry": "B1u (∥ c)", "relative_intensity": 4, "raman_active": false, "kinetic_energy": "O 95%", "motion": "bends GeO₄ groups"}, {"frequency_cm-1": 507, "symmetry": "B3g", "relative_intensity": null, "raman_active": true, "kinetic_energy": "O 89%", "motion": "bends GeO₄ groups"}, {"frequency_cm-1": 508, "symmetry": "Au", "relative_intensity": null, "raman_active": false, "kinetic_energy": "O 96%", "motion": "bends GeO₄ groups"}, {"frequency_cm-1": 512, "symmetry": "Ag", "relative_intensity": null, "raman_active": true, "kinetic_energy": "O 90%", "motion": "bends GeO₄ groups"}, {"frequency_cm-1": 516, "symmetry": "B2g", "relative_intensity": null, "raman_active": true, "kinetic_energy": "O 90%", "motion": "bends GeO₄ groups"}, {"frequency_cm-1": 654, "symmetry": "B2u (∥ b)", "relative_intensity": 100, "raman_active": false, "kinetic_energy": "O 85%", "motion": "stretches Ge–O antisymmetrically"}, {"frequency_cm-1": 657, "symmetry": "B3g", "relative_intensity": null, "raman_active": true, "kinetic_energy": "O 87%", "motion": "stretches Ge–O antisymmetrically"}, {"frequency_cm-1": 664, "symmetry": "B1u (∥ c)", "relative_intensity": 90, "raman_active": false, "kinetic_energy": "O 85%", "motion": "stretches Ge–O antisymmetrically"}, {"frequency_cm-1": 670, "symmetry": "Ag", "relative_intensity": null, "raman_active": true, "kinetic_energy": "O 86%", "motion": "stretches Ge–O antisymmetrically"}, {"frequency_cm-1": 677, "symmetry": "B3u (∥ a)", "relative_intensity": 84, "raman_active": false, "kinetic_energy": "O 84%, Ge 15%", "motion": "stretches Ge–O antisymmetrically"}, {"frequency_cm-1": 685, "symmetry": "B2g", "relative_intensity": null, "raman_active": true, "kinetic_energy": "O 86%", "motion": "stretches Ge–O antisymmetrically"}, {"frequency_cm-1": 751, "symmetry": "B1u (∥ c)", "relative_intensity": 3, "raman_active": false, "kinetic_energy": "O 98%", "motion": "stretches Ge–O symmetrically"}, {"frequency_cm-1": 767, "symmetry": "Ag", "relative_intensity": null, "raman_active": true, "kinetic_energy": "O 100%", "motion": "stretches Ge–O symmetrically"}]}, "ground_state": {"method": "r²SCAN+U", "program": "dft", "energy_above_hull_meV_per_atom": 0, "magnetic_order": "antiferromagnetic"}, "notes_on_the_results": {"notes": ["Those differ slightly, which adds to the error of any difference between the runs, and can by itself fail a check.", "The field's k-mesh was a little too coarse. So HSE06's response is corrected by half of the change that PBEsol+U shows from that mesh to a converged one, since HSE06's electronic permittivity changed by about that share in our tests. Uncorrected, the mean electronic permittivity is 3.56. In our tests HSE06's electronic permittivity was 5% below the measured one in MnO, and 7 to 25% below PBEsol+U's in four oxides.", "The second strongest line, at 664 cm⁻¹, is 90% as strong as the strongest, so a small error could make them change places.", "The Born charges, as means over directions and each element's atoms, are 2.18 for Mg, 2.06 for Ni, 3.44 for Ge and −1.92 for O. A line's dipole needn't follow from the mean Born charges, since their principal values run from 1.61 to 2.35 for Ni and from −2.70 to −1.49 for O."]}, "run_times": {"this_property": ["r²SCAN+U finite-difference Γ-point phonons with their ground state (28 atoms, 36 k-points, spin-polarised): 3.9 min on 16 vCPUs (AMD EPYC).", "r²SCAN+U single point with Berry-phase polarisation, 3 runs (28 atoms, 48 k-points, spin-polarised): 27 to 39 s each on 4 vCPUs (AMD EPYC), summing to 1.8 min.", "r²SCAN+U single point with Berry-phase polarisation, 13 runs (28 atoms, 48 k-points, spin-polarised): 15 to 55 s each on 16 vCPUs, summing to 4.6 min.", "HSE06 single point (28 atoms, 8 k-points, spin-polarised): 21 s on 16 vCPUs (AMD EPYC).", "HSE06 DFPT permittivity and Born charges with their ground state (28 atoms, 8 k-points, spin-polarised): 15 min on 16 vCPUs (AMD EPYC).", "PBEsol+U single point (28 atoms, 36 k-points, spin-polarised): 19 s on 4 vCPUs (Intel Xeon).", "PBEsol+U single point (28 atoms, 150 k-points, spin-polarised): 17 s on 16 vCPUs (AMD EPYC).", "PBEsol+U single point with band energies, 2 runs (28 atoms, 150 k-points, spin-polarised): 7 s (bands at 4 k-points) and 13 s (bands at 72 k-points) on 16 vCPUs (AMD EPYC).", "PBEsol+U DFPT permittivity and Born charges with their ground state (28 atoms, 8 k-points, spin-polarised): 56 s on 16 vCPUs (AMD EPYC).", "PBEsol+U DFPT permittivity and Born charges with their ground state (28 atoms, 72 k-points, further k-points of its own for the field's response, spin-polarised): 90 s on 16 vCPUs (AMD EPYC).", "Together these used 7.3 vCPU-hours."]}}